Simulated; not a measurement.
{"formula": "Fr2YInCl6", "space_group": "Fm-3m", "property": "refractive index and optical absorption", "method": {"name": "r²SCAN+rVV10 by independent particles, moved to HSE06's gap, without excitons, local fields, phonons or spin–orbit coupling", "program": "dft", "known_error": "In our tests on 54 crystals with direct gaps over 1.2 eV, it missed the refractive index measured below the gap by 3% on average, while Abbe numbers were about a quarter too high, and absorption near the edge was often only half the measured."}, "notes": ["The onsets share the error of HSE06's gap. In our tests on 31 oxides and halides of Zn, Cd, Ga, In, Ge, Sn or Sb, HSE06's gap was nearly always narrower than the measured one, by 0.55 eV on average.", "The remaining notes are on the crystal's structure and ground state.", "Nearly all the compounds of Fr from which the hull is built are copies of like elements' compounds, so a missing competing phase is likelier than usual.", "The gap of a halide in r²SCAN+rVV10 is typically 25 to 35% too narrow, by our tests."], "structure": {"cell": {"a": 11.22}, "sites": [["Fr", "8c", 0.25, 0.25, 0.25], ["Y", "4a", 0, 0, 0], ["In", "4b", 0.5, 0.5, 0.5], ["Cl", "24e", 0.2333, 0, 0]], "relaxed_in": "r²SCAN+rVV10", "starting_structure": "a guess, made by putting other elements into another crystal's structure, with its cell estimated from like compounds, by learned potentials and a fit to DFT's volumes"}, "values": {"refractive_index_at_long_wavelengths": 1.78, "electronic_permittivity": 3.18, "refractive_index_at_589_nm": 1.83, "abbe_number": 23, "onset_of_direct_absorption_at_1_per_μm_eV": 4.05, "onset_above_band_gap_eV": 0.05, "onset_of_direct_absorption_at_10_per_μm_eV": 4.37, "direct_absorption_at_589_nm_per_μm": 0, "efficiency_of_an_ideal_solar_cell_0.5_μm_thick_by_direct_absorption_percent": 0.0}, "ground_state": {"method": "r²SCAN+rVV10", "program": "dft", "energy_above_hull_meV_per_atom": 38, "magnetic_order": "none"}, "notes_on_the_results": {"notes": ["Every transition is moved up by 0.62 eV, which makes the least direct gap 4.00 eV, as in HSE06. That is also its band gap.", "The transition across r²SCAN+rVV10's least direct gap, at L, is weak: its Kane energy 2|p|²/m is 0.46 eV, as a mean over polarisations. The first transition at that point whose mean Kane energy is 1 eV or more lies 0.27 eV higher.", "Up to 11 eV, the mean ε₂, smoothed by 0.1 eV, has 5 peaks, of which the lowest in energy and the most prominent are 0.89 at 4.5 eV, 3.7 at 5.1 eV, 5.0 at 7.0 eV and 3.6 at 9.8 eV."]}, "run_times": {"this_property": ["HSE06 single point with band energies (10 atoms, 16 k-points, bands at 2 k-points): 18 s on 16 vCPUs (Intel Xeon).", "r²SCAN+rVV10 single point with independent-particle optics, 2 runs (10 atoms, 4×4×4 k-mesh): 37 s (1 k-point for the optics, 30 empty bands) and 3.8 min (66 empty bands, k·p interpolation between the k-points) on 4 vCPUs (Intel Xeon).", "Together these used 23 vCPU-minutes."]}}